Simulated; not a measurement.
{"film": "amorphous In–Zn oxide (In:Zn = 1:3)", "defect": "one added H", "method": "Plane-wave PAW DFT in VASP 6.6.1, with the potentials In_d, Ga_d_GW, Zn, O and H, at 450 eV, in a periodic amorphous cell of about 72 metal atoms, made self-consistent at the one k-point (¼, ¼, ¼). Each run begins with a rough one in PBEsol, which in a charged cell gives a BRMIX warning, as it starts from neutral atoms. Every run is a single point at a structure that r²SCAN relaxed in our DFT code, in a cell that a learned potential had quenched. A defect's structure is a minimum from a search about one site. It needn't be the lowest there, nor its charge the stable one. The cell has one defect for about 100 O, and a uniform background cancels any charge. Its O are matched to the perfect film's by the least movement, which also names any vacant site, and a distance from the defect is from the nearest of that site and its H. r²SCAN and LAK are meta-GGAs, and HSE06 is a screened hybrid. A quadrupole coupling, as NMR sees it, is C_Q = eQV_zz/h, where V_zz is the largest principal value in size of the electric field gradient at the nucleus, with the atoms at rest and no spin. η is that tensor's asymmetry, from 0 to 1, and near 1 the sign of C_Q means little. Q is 2.85783 for ²H, −25.58 for ¹⁷O, 772 for ¹¹⁵In, 107 for ⁷¹Ga and 122 for ⁶⁷Zn, in mb (Pyykkö, Mol. Phys. 116, 1328, 2018), the last good to 8%. The cores are frozen, so their polarisation is left out. The atoms described are any H, any hydroxyl's O, the nearest metal to any H on metal and, where electrons are trapped, the nearby metal or pair of metals whose spheres gain most s electrons in r²SCAN. Beside an H, those must also match the metals that hold the electrons in our DFT code. If that leaves no O or no metal, the most changed one is added, which is that within 4 Å whose 1s level the defect moves most, up or down. In, Ga and Zn count as bonded to O within 2.65, 2.35 and 2.5 Å, and to H within 2.45, 2.2 and 2.25, and H to O within 1.3.", "film's_making": "The film is modelled by 7 cubic, periodic and stoichiometric cells of 153 atoms, with no surface and no hydrogen of their own. A learned potential cooled each from a melt, at 30 K/ps from 1,900 to 700 K, at no pressure. Most compositions were cooled more slowly, but those like this one then tend to crystallise. 3 more of this film's cells were dropped for beginning to crystallise. r²SCAN relaxed the cells to zero pressure, though a cube keeps a shear stress of about 1 GPa, and aged them: it put a vacancy (neutral, and +2) or a proton at each O, or a hydride beside each metal atom, relaxed, undid that and relaxed again, and kept any form that was over 0.04 eV lower with no O–O or metal–metal bond. A wider search can still find lower ones. A sputtered or ALD film isn't made so, and its structure may differ.", "known_errors": "Against PySCF's r²SCAN with all electrons in 11 small molecules, the gradients at In, Ga and Zn were on average 10 to 12% too small with the usual potentials, and 2 to 4% with semicore ones, which free the next s and p shells. With either they were about 4% too small at O, and 3% too large at H. In four cells of amorphous InGaZnO₄, semicore potentials raised In's by 10%, Ga's by 9% and Zn's by 4%. No value here is corrected for that. In five defects' cells with the usual potentials, a cutoff of 600 eV or four k-points moved an element's in r²SCAN by under 1% on average. No larger cell was tried, and no second code has repeated a film.", "lab_check": "Against seven measured couplings of Zn, Ga and O in crystalline oxides and hydroxides, r²SCAN's median miss was 20%, which misses our bar of 15%, LAK's 20% and HSE06's 18%. r²SCAN's were 20 to 26% too small at three Ga, 43% at the one Zn, and up to 17% too large at three O. With semicore potentials, which we tried afterwards, its median miss was 18%. We found none at In or H, or in a film.", "series": "Quadrupole couplings: added H atoms in amorphous In–Zn oxide (In:Zn = 1:3)", "cell": {"name": "cell 4, site 100", "atoms_with_no_defect": "In18 Zn54 O81", "side_Å": 12.36, "film's_density_g/cm³": 6.03}, "charge": "−1", "hydrogen_is": "a hydroxyl", "atoms_within_4_Å_of_the_defect_or_described_below,_by_their_numbers_in_this_cell,_xyz_in_Å": "H 153: 0.00 0.00 0.00; O 109: -0.05 0.97 0.11; Zn 64: -0.63 -2.23 -0.44; Zn 60: 1.37 1.65 -1.04; In 10: 1.79 -1.64 0.48; In 13: -1.61 1.42 1.42; O 150: 2.06 -0.01 -1.78; O 103: -2.95 0.10 0.36; O 91: -1.60 -2.49 1.28; O 84: -1.17 0.02 3.09; Zn 50: -2.95 -0.60 -1.58; Zn 49: -0.58 -1.88 2.84; Zn 32: -0.82 1.50 -3.01; O 136: -2.11 -2.31 -1.61; O 121: 3.39 -0.20 1.10; O 100: 1.39 -1.93 2.69; O 144: 0.38 2.78 -2.30; O 111: 0.67 -3.34 -1.36; O 92: -0.15 -0.09 -3.71; O 88: -2.62 1.06 -2.41; O 134: -0.40 3.08 2.14; O 82: 2.89 2.55 -0.29", "about_this_form": ["In r²SCAN this form's highest filled level lies over the conduction edge or within 0.3 eV of it, so in a larger cell the band may take its electrons.", "Its H is bonded as at charge +1, and metals nearby trap the two further electrons. Except in Ga-rich films with no In, such forms nearly always lie over their site's form at +1 in HSE06, even with the Fermi level at the conduction edge."], "nuclei": [{"nucleus": "²H of atom 153", "is": "a hydroxyl's H", "neighbours_(and_how_many_O_each_metal_has)": "nearest O at 0.976 and 2.73 Å; its O has Zn at 1.96 Å (4 O), In at 2.08 Å (5 O)", "C_Q_MHz": {"r²SCAN": 0.268, "LAK": 0.266, "HSE06": 0.269}, "η": {"r²SCAN": 0.08, "LAK": 0.09, "HSE06": 0.08}}, {"nucleus": "¹⁷O of atom 109", "is": "a hydroxyl's O", "neighbours_(and_how_many_O_each_metal_has)": "Zn at 1.96 Å (4 O), In at 2.08 Å (5 O); H at 0.976 Å", "from_the_defect_Å": 0.98, "in_the_perfect_film": "Zn at 2.01 Å (4 O), Zn at 2.03 Å (4 O), In at 2.18 Å (5 O), In at 2.29 Å (6 O)", "moved_from_there_Å": 1.01, "in_the_perfect_film_in_r²SCAN": {"C_Q_MHz": 3.39, "η": 0.83}, "C_Q_MHz": {"r²SCAN": 6.78, "LAK": 6.5, "HSE06": 6.96}, "η": {"r²SCAN": 0.82, "LAK": 0.94, "HSE06": 0.74}}, {"nucleus": "¹¹⁵In of atom 10", "is": "a metal with a share of the trapped electrons", "neighbours": "O at 2.13, 2.24 and 2.26 Å; nearest metal Zn at 2.66 Å", "from_the_defect_Å": 2.48, "in_the_perfect_film": "O at 2.19, 2.19, 2.20, 2.22, 2.29 and 2.30 Å; nearest metal Zn at 2.85 Å", "moved_from_there_Å": 0.24, "s_electrons_gained_in_r²SCAN": 0.22, "in_the_perfect_film_in_r²SCAN": {"C_Q_MHz": 130, "η": 0.34}, "C_Q_MHz": {"r²SCAN": -252, "LAK": -269, "HSE06": -282}, "η": {"r²SCAN": 0.65, "LAK": 0.61, "HSE06": 0.6}}, {"nucleus": "⁶⁷Zn of atom 64", "is": "a metal with a share of the trapped electrons", "neighbours": "O at 1.90, 1.94 and 1.99 Å; nearest metal In at 2.66 Å", "from_the_defect_Å": 2.36, "in_the_perfect_film": "O at 1.91, 1.99, 2.03 and 2.06 Å; nearest metal Zn at 2.77 Å", "moved_from_there_Å": 0.61, "s_electrons_gained_in_r²SCAN": 0.07, "in_the_perfect_film_in_r²SCAN": {"C_Q_MHz": -16.4, "η": 0.86}, "C_Q_MHz": {"r²SCAN": 34.5, "LAK": 34.7, "HSE06": 35.3}, "η": {"r²SCAN": 0.17, "LAK": 0.18, "HSE06": 0.18}}], "other_atoms_within_4_Å": {"columns": "the atom (and its neighbours), its distance from the defect in Å, C_Q in MHz in the perfect film in r²SCAN, the same here in r²SCAN, LAK and HSE06, and η here in r²SCAN", "rows": ["Zn 60 (4 O) 2.39 16.2 10.8 11.1 11.1 0.51", "In 13 (5 O) 2.57 -158 275 272 289 0.29", "O 150 (InZn2, was In2Zn2) 2.72 2.13 -2.35 -2.23 -2.67 0.49", "O 103 (In2Zn2, was In2Zn) 2.97 4.23 4.16 3.95 4.39 0.74", "O 91 (In2Zn2) 3.23 1.55 -1.43 -1.37 -1.49 0.69", "O 84 (InZn3) 3.30 1.28 1.57 1.50 -1.74 0.95", "Zn 50 (4 O) 3.40 24.1 -23.2 -23.5 -24.2 0.44", "Zn 49 (4 O) 3.45 13.1 17.6 18.1 18.1 0.64", "Zn 32 (4 O) 3.46 23.7 26.9 27.4 27.8 0.47", "O 136 (Zn4) 3.52 2.70 2.53 2.39 2.64 0.40", "O 121 (In2Zn2, was In3Zn2) 3.57 1.05 1.30 1.25 1.39 0.45", "O 100 (InZn3) 3.59 -2.40 -2.85 -2.77 -3.05 0.81", "O 144 (Zn4) 3.63 1.67 -1.07 -1.04 -1.10 0.54", "O 111 (In2Zn, was In3Zn) 3.66 3.44 5.37 5.01 5.57 0.50", "O 92 (Zn3) 3.72 2.16 3.14 -2.94 3.34 1.00", "O 88 (InZn3) 3.72 -1.41 1.36 -1.30 1.45 0.98", "O 134 (InZn3, was InZn2) 3.77 -3.69 -2.09 -1.89 -2.25 0.88", "O 82 (In2Zn) 3.86 3.58 2.98 2.63 3.23 0.58"]}, "run_times": ["r²SCAN ground state, with core levels and field gradients, in VASP, 2 runs (153 to 154 atoms): 399 to 417 s each on 16 vCPUs (AMD EPYC).", "LAK ground state, with core levels and field gradients, in VASP (154 atoms): 629 s on 16 vCPUs (AMD EPYC).", "HSE06 ground state, with core levels and field gradients, in VASP (154 atoms): 2,845 s on 16 vCPUs (Intel Xeon)."]}